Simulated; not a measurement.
{"reaction": "Mn(MeCp)2 → Mn(MeCp) + MeCp", "what": "Loss of MeCp from bis(methylcyclopentadienyl)manganese as a radical, in the gas", "ligands": {"MeCp": "methylcyclopentadienyl"}, "about": "Each species is calculated as one uncharged molecule in vacuum, in its lowest form found, whatever its form in a real solid, liquid or vapour. Molecules are chosen to fill series, and some have never been made.", "series": ["Loss of MeCp from M(MeCp)2 as a radical, in the gas", "Loss of X from MnX2 as a radical, in the gas"], "method": {"program": "The DFT code, in Gaussian basis sets, with all electrons and scalar relativity (X2C).", "structures": "Shapes, conformers and spins were searched with the learned potential OrbMol-v2. The lowest few of each spin were then relaxed in PBE0-D3(BJ), which also gave the harmonic vibrations. That used x2c-TZVPPall on C and H, and the energies' basis on other atoms.", "energies": "Single points on those structures, each with a search for lower electronic states, in x2c-TZVPPall (quadruple zeta from K on) with added diffuse functions, and with no counterpoise correction. Open shells are unrestricted, and so is a singlet where that lowers it. Each species has the spin that is lowest in ωB97M-V, which is the main method. ωB97M(2) is a double hybrid. Its second-order term can fail badly for a partly filled d shell, above all in the first row.", "CCSD(T)": "On restricted Hartree–Fock orbitals, in x2c-TZVPPall, plus MP2's change on going to x2c-QZVPPall with added diffuse functions. Hf to Hg instead have cc-pwCVTZ-PP and cc-pwCVQZ-PP, with core potentials. The valence is correlated, with any shells just under it, and the rest is frozen. It isn't extrapolated to a complete basis.", "thermal_terms": "An ideal gas at 1 bar, of rigid rotors with PBE0-D3(BJ)'s unscaled harmonic vibrations. The entropy of modes under about 100 cm⁻¹ is damped by Grimme's formula. Only one conformer counts, so entropies and free energies of floppy molecules are rough. All the methods share these terms, and the spin–orbit shift.", "charges_and_bond_orders": "Intrinsic charges and spin populations come from the DFT code's own form of intrinsic atomic orbitals, and bond orders are Wiberg–Mayer indices in similar orbitals.", "spin_orbit_coupling": "Only degenerate radicals' first-order lowering is counted, from their PBE0 orbitals, or for a free atom from the DFT code's built-in PBE atom."}, "check_against_measurements": "This reaction counts as unchecked, as the check had too few cases like it. On 30 measured transition metals' bond enthalpies (nearly all to F, Cl or methyl, and none of them to Zr or Hf), ωB97M-V is off by a mean of 18 kJ/mol (4.8%), and passes the marks that were set beforehand.", "check_of_the_search": "Of 139 random reactions that were searched again, with 2.5 times the effort and other random starts, 0 of 263 species and 2 of 32 saddles came out over 4 kJ/mol lower. The largest fall in a barrier was 41 kJ/mol (13%). The reaction enthalpies moved by a mean of 0.1 kJ/mol (0.04%). That leaves out 1 whose repeat hadn't ended.", "doubts": ["Some of these results are doubtful; see the notes after them."], "products_less_reactants": {"enthalpy_at_298_K_kJ_per_mol": {"ωB97M-V": 301.9, "PBE0-D3(BJ)": 249.5, "r²SCAN-D4": 290.3, "ωB97M(2)": 400.9, "CCSD(T)": 301.0}, "agreement": "The 5 values agree on its sign. They span 151 kJ/mol, or 50% of ωB97M-V's.", "its_parts_kJ_per_mol": {"ωB97M-V electronic energy": 315.9, "spin–orbit shift": 0.0, "PBE0-D3(BJ) zero-point energy": -17.9, "heating to 298 K": 3.8}, "PBE0-D3(BJ)_entropy_at_298_K_J_per_mol_K": 237, "ωB97M-V_Gibbs_energy_at_1_bar_kJ_per_mol": {"298 K": 231, "500 K": 183, "700 K": 134}, "D3(BJ)_dispersion's_part_of_PBE0's_value_kJ_per_mol": 17.6}, "the_broken_bond_in_PBE0-D3(BJ)": {"ligand": "MeCp", "binds": "by 5 of its 5 possible donor atoms", "distances_Å": {"Mn–C": [2.069, 2.07, 2.119, 2.121, 2.167]}, "sum_of_those_bonds'_orders": 1.44, "ligand's_intrinsic_charge_e": -0.42, "ligand's_Bader_charge_e": -0.47, "electronic_energy_to_part_the_unrelaxed_fragments_kJ_per_mol": 359, "their_relaxation_afterwards_kJ_per_mol": {"the rest": -76, "the ligand": -20}}, "ceilings_on_the_rate": {"method": "A rough ceiling, as no path was searched: the equilibrium constant, times the rate at which the two products would rejoin if every collision of hard spheres 5 Å across did so, and at most kT/h. A barrier to rejoining, a change of spin or the need to line up makes the real rate lower, perhaps by powers of ten. It's the forward rate alone, in the high-pressure limit, so a small molecule at a reactor's pressure can be far slower, and a surface far faster. The rates aren't checked against measurements, and an error of 10 kJ/mol changes one 8-fold at 300 °C. The methods share their entropies, whose error can be tenfold too, and isn't in the spread.", "200 °C": {"log10_of_the_rate_per_s": {"ωB97M-V": -11.1, "PBE0-D3(BJ)": -5.4, "r²SCAN-D4": -9.9, "ωB97M(2)": -22.1, "CCSD(T)": -11.0}, "spread_across_methods_in_powers_of_ten": 16.7, "in_ωB97M-V": {"set_by": "the products' parting", "ΔH_kJ_per_mol": 301, "log10_of_the_prefactor_of_exp(−ΔH/RT)_per_s": 22.1}}, "300 °C": {"log10_of_the_rate_per_s": {"ωB97M-V": -5.3, "PBE0-D3(BJ)": -0.6, "r²SCAN-D4": -4.3, "ωB97M(2)": -14.4, "CCSD(T)": -5.3}, "spread_across_methods_in_powers_of_ten": 13.8, "in_ωB97M-V": {"set_by": "the products' parting", "ΔH_kJ_per_mol": 301, "log10_of_the_prefactor_of_exp(−ΔH/RT)_per_s": 22.1}}, "400 °C": {"log10_of_the_rate_per_s": {"ωB97M-V": -1.3, "PBE0-D3(BJ)": 2.8, "r²SCAN-D4": -0.4, "ωB97M(2)": -9.0, "CCSD(T)": -1.2}, "spread_across_methods_in_powers_of_ten": 11.7, "in_ωB97M-V": {"set_by": "the products' parting", "ΔH_kJ_per_mol": 300, "log10_of_the_prefactor_of_exp(−ΔH/RT)_per_s": 22.0}}}, "species": [{"species": "Mn(MeCp)2", "name": "bis(methylcyclopentadienyl)manganese", "formula": "C12H14Mn", "spin": "doublet", "⟨S²⟩_in_ωB97M-V": 0.759, "spins_tried": ["doublet", "quartet", "sextet"], "electronic_energies_of_other_low_spins_over_this_one_kJ_per_mol": {"sextet": {"ωB97M-V": 10.6, "PBE0-D3(BJ)": -18.4, "r²SCAN-D4": 34.1, "ωB97M(2)": 119.9}}, "starts_relaxed": {"by the learned potential": 74, "by DFT, until clearly higher": 9}, "in_PBE0-D3(BJ)": {"bonds_to_the_centre": [{"ligand": "MeCp", "count": 2, "binds": "by 5 of its 5 possible donor atoms", "distances_Å": {"Mn–C": [2.069, 2.07, 2.119, 2.121, 2.167]}, "sum_of_those_bonds'_orders": 1.44, "ligand's_intrinsic_charge_e": -0.42}], "angles_degrees": {"MeCp–Mn–MeCp": [180]}, "centre's_charge_e": {"intrinsic": 0.84, "Bader": 0.93}, "centre's_intrinsic_spin_population": 1.07, "dipole_moment_D": 0.94, "highest_filled_level_eV": -5.18, "orbital_gap_eV": 4.11, "zero_point_energy_kJ_per_mol": 589.9, "entropy_at_298_K_J_per_mol_K": 447, "strongest_harmonic_infrared_bands_[cm⁻¹,km/mol]": [[815, 54], [877, 25], [1047, 35], [3046, 63], [3135, 27]], "atoms_Å": "Mn 0.000 0.000 0.000; C -0.903 -0.068 1.915; C -1.885 -0.446 0.971; C -2.627 -1.738 0.938; C -2.026 0.623 0.057; C -1.143 1.670 0.436; C -0.441 1.238 1.598; H -0.554 -0.686 2.730; H -2.912 -2.005 -0.080; H -2.026 -2.551 1.347; H -3.543 -1.672 1.532; H -2.684 0.626 -0.800; H -1.037 2.623 -0.058; H 0.294 1.803 2.148; C 1.685 -1.283 -0.093; C 0.774 -1.706 -1.088; C 0.153 -3.055 -1.200; C 0.554 -0.609 -1.953; C 1.333 0.491 -1.504; C 2.040 0.070 -0.342; H 2.031 -1.891 0.730; H 0.765 -3.712 -1.824; H -0.838 -3.000 -1.652; H 0.054 -3.528 -0.222; H -0.115 -0.610 -2.801; H 1.390 1.462 -1.971; H 2.732 0.662 0.236"}}, {"species": "Mn(MeCp)", "name": "(methylcyclopentadienyl)manganese", "formula": "C6H7Mn", "spin": "septet", "⟨S²⟩_in_ωB97M-V": 12.006, "spins_tried": ["singlet", "triplet", "quintet", "septet"], "electronic_energies_of_other_low_spins_over_this_one_kJ_per_mol": {"broken-symmetry quintet (a mixture of spins, with ⟨S²⟩ = 6.92 in ωB97M-V)": {"ωB97M-V": 44.8, "PBE0-D3(BJ)": 86.1, "r²SCAN-D4": 107.5, "ωB97M(2)": 82.2}}, "starts_relaxed": {"by the learned potential": 48, "by DFT, until clearly higher": 4}, "in_PBE0-D3(BJ)": {"bonds_to_the_centre": [{"ligand": "MeCp", "count": 1, "binds": "by 5 of its 5 possible donor atoms", "distances_Å": {"Mn–C": [2.373, 2.373, 2.379, 2.38, 2.402]}, "sum_of_those_bonds'_orders": 0.64, "ligand's_intrinsic_charge_e": -0.77}], "centre's_charge_e": {"intrinsic": 0.77, "Bader": 0.6}, "centre's_intrinsic_spin_population": 5.74, "dipole_moment_D": 0.52, "highest_filled_level_eV": -4.94, "orbital_gap_eV": 3.58, "zero_point_energy_kJ_per_mol": 290.9, "entropy_at_298_K_J_per_mol_K": 363, "strongest_harmonic_infrared_bands_[cm⁻¹,km/mol]": [[323, 39], [792, 115], [850, 40], [1050, 15], [3044, 35]], "atoms_Å": "Mn 0.000 0.000 0.000; C 2.332 -0.426 -0.204; C 1.958 -0.868 1.089; C 2.491 -0.361 2.388; C 1.042 -1.934 0.914; C 0.866 -2.158 -0.473; C 1.666 -1.224 -1.166; H 3.029 0.372 -0.414; H 1.763 -0.476 3.192; H 2.761 0.694 2.326; H 3.389 -0.912 2.679; H 0.575 -2.494 1.711; H 0.234 -2.910 -0.920; H 1.756 -1.134 -2.238"}}, {"species": "MeCp", "name": "methylcyclopentadienyl radical", "formula": "C6H7", "smiles": "CC1=CC=C[CH]1", "spin": "doublet", "⟨S²⟩_in_ωB97M-V": 0.765}], "notes_on_the_results": {"doubts": ["The reaction energy by ωB97M(2) lies 99 kJ/mol outside the range of ωB97M-V, PBE0-D3(BJ) and r²SCAN-D4. Either side may be wrong, as where one determinant describes a species badly.", "The methods disagree on the spin of Mn(MeCp)2: the sextet is lower in PBE0-D3(BJ). Every value is for the doublet."]}, "run_times": ["search over shapes, conformers and spins, with the learned potential OrbMol-v2, 3 runs (13 to 27 atoms): 31 to 427 s each on 4 vCPUs (AMD EPYC, Intel Xeon).", "PBE0-D3(BJ) relaxations and vibrations, in the DFT code (27 atoms): 2,376 s on 16 vCPUs (AMD EPYC).", "single points in four functionals, with PBE0's charges and bond orders, in the DFT code, 2 runs (27 atoms): 159 to 656 s each on 16 vCPUs (AMD EPYC).", "PBE0-D3(BJ) relaxations and vibrations, in the DFT code (14 atoms): 698 s on 8 vCPUs (AMD EPYC).", "single points in four functionals, with PBE0's charges and bond orders, in the DFT code, 2 runs (14 atoms): 63 to 443 s each on 8 vCPUs (AMD EPYC).", "PBE0-D3(BJ) relaxations and vibrations, in the DFT code (13 atoms): 57 s on 4 vCPUs (AMD EPYC).", "single points in four functionals, with PBE0's charges and bond orders, in the DFT code (13 atoms): 67 s on 4 vCPUs (AMD EPYC).", "CCSD(T) in a triple-zeta basis, and MP2 in a quadruple-zeta one, in the DFT code (27 atoms): 518 s on one H200.", "CCSD(T) in a triple-zeta basis, and MP2 in a quadruple-zeta one, in the DFT code, 2 runs (13 to 14 atoms): 118 to 830 s each on 16 vCPUs (AMD EPYC).", "PBE0-D3(BJ) single points of the two unrelaxed fragments, in the DFT code (14 atoms): 12 s on 8 vCPUs (AMD EPYC)."]}